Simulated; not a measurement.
{"formula": "TlAlGeS3", "space_group": "P2_1/m", "property": "point defect", "of": {"defect": "S on Ge's site"}, "method": {"name": "HSE06 supercell at one k-point, with the atoms held where r²SCAN left them after a search in PBEsol, and corrected for its size", "program": "VASP 6.6.1, with our DFT code for the band gap and the permittivities, and pydefect 0.10.1 for the correction"}, "notes": ["Charges from +2 to −2 were calculated, in a supercell of 48 atoms whose images lie 10.5 Å apart. There, at one mean-value k-point, away from Γ, VASP relaxed 20 defect structures with PBEsol, and then, with r²SCAN, the best at each charge that the defect held. A relaxation stops, often at its first step in the second functional, once it is predicted to gain under 4 meV more in the first or 8 meV in the second, and that gain is counted. One that runs out of steps may have up to 50 meV left. The size correction (after Kumagai and Oba) uses a static permittivity of 14 to 29 by axis.", "Only the nearest neighbours are listed, so longer bonds may be left out.", "The remaining notes are on the crystal's structure and ground state.", "With spin–orbit coupling a gap in r²SCAN is usually too narrow, so it needn't be nearer the real one than the gap without."], "caution": "Some of these results are doubtful; see the notes after them.", "values": {"host_band_gap_eV": 1.11}, "structure": {"cell": {"a": 8.073, "b": 3.593, "c": 10.081, "beta": 110.19}, "sites": [["Tl", "2e", 0.2228, 0.25, 0.2556], ["Al", "2e", 0.6257, 0.25, 0.1481], ["Ge", "2e", 0.1456, 0.25, 0.5592], ["S", "2e", 0.152, 0.25, 0.7917], ["S", "2e", 0.5937, 0.25, 0.9055], ["S", "2e", 0.6422, 0.25, 0.3962]], "relaxed_in": "r²SCAN", "starting_structure": "a calculated one from the Open Quantum Materials Database"}, "ground_state": {"method": "r²SCAN", "program": "our DFT code", "energy_above_hull_meV_per_atom": 59, "magnetic_order": "none"}, "notes_on_the_results": {"notes": ["VASP then ran HSE06 on three of the defect's structures and on the perfect cell, with the atoms held. Those are the states that were stable in r²SCAN or might become so, and the hybrid hasn't tested any other charge. The valence-band top is the perfect cell's highest level, moved by r²SCAN's step from its k-point to the true top, and the gap of 1.1 eV is HSE06's by our DFT code. These values leave out spin–orbit coupling, which narrows the ground state's gap by 0.20 eV.", "A carrier is widely spread in the hybrid. In so small a cell its exchange with itself and the size correction then make its level too deep, so that isn't settled. In our tests such acceptors came out 0.15 to 0.35 eV deeper than measured.", "As the Fermi level rises through the gap, the defect's charge seems to go from 0 to −2. (0/−2) isn't settled, and came out 0.11 eV above the valence-band top and 1.00 eV below the conduction-band bottom. It takes more than one electron at once, but there the charge −1 lies 0.06 eV higher by a hydrogen-like estimate, so near that a negative U isn't shown. No positive state was found to be stable in the gap.", "Counting from the valence-band top, the study from r²SCAN's energies, in the same gap, has (0/−1) shallow, about 0.014 eV from the valence-band top by a hydrogen-like model; (−1/−2) shallow, about 0.054 eV from the valence-band top by a hydrogen-like model.", "At a charge of 0, it has 1 S at 2.04 Å, where Ge had 3 S at 2.33 to 2.42 Å (of which 2 S are now 3.54 to 3.58 Å away), and lies 1.6 Å off the site, and one Tl atom has moved 1.1 Å towards the defect's site. At a charge of −2, it has 1 Ge at 2.12 Å, where Ge had 3 S at 2.33 to 2.42 Å (of which 3 S are now 2.92 to 4.01 Å away), and lies 1.7 Å off the site, and 2 Tl atoms have moved 1.1 to 1.3 Å towards the defect's site.", "At a charge of 0 a carrier has a wide orbital, which in so small a cell gains up to 0.12 eV too much by exchange with itself, so it may be bound that much less.", "At a charge of +2 and 0 at least one starting structure didn't settle, or rearranged the whole cell, and is left out.", "The remaining notes are on the crystal's structure and ground state.", "Without spin–orbit coupling, a narrow gap in r²SCAN of a compound of Sb, Te, Hg or Tl can be too wide as well as too narrow."], "on_the_method": {"known_error": "This sort of defect wasn't checked systematically, but donors' levels deeper than 0.1 eV were 0.3 eV from measured ones on average, and anion vacancies' 0.5 eV."}}, "run_times": {"this_property": ["Our DFT code, r²SCAN single point, 2 runs (12 atoms): 10 s (40 k-points) and 19 s (144 k-points) on 4 vCPUs (Intel Xeon).", "Our DFT code, HSE06 single point with band energies (12 atoms, 70 k-points, bands at 5 k-points): 5.9 min on 16 vCPUs (Intel Xeon).", "Our DFT code, r²SCAN single point with band energies (12 atoms, 70 k-points, bands at 4 k-points): 11 s on 4 vCPUs (Intel Xeon).", "Our DFT code, r²SCAN DFPT Γ-point phonons, permittivity and Born charges with their ground state (12 atoms, 72 k-points, further k-points of its own for the field's response): 58 s on 16 vCPUs (AMD EPYC).", "Our DFT code, r²SCAN DFPT Γ-point phonons with their ground state (12 atoms, 336 k-points): 74 s on 16 vCPUs (Intel Xeon).", "pydefect, finite-size charge corrections, 21 runs: 2 to 3 s each on 4 vCPUs, summing to 44 s.", "Its runs, timed or not, include those on the perfect crystal, and the semilocal search for the defect's structures."]}}